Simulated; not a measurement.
{"formula": "Pd8Al2Sb", "space_group": "C2/m", "property": "orbital make-up of the electronic states", "method": {"name": "r²SCAN, with Löwdin's projections of the states", "program": "our DFT code", "known_error": "In our tests on 61 crystals, our DFT code and VASP agreed within 0.05 eV on a centre and 1 point on a share nine times in ten, but another choice of orbitals often changes a share by 10 to 60% of itself, and typically moves a centre by 0.1 eV, or by 0.3 for an early metal's d and 0.7 for a metal's p."}, "notes": ["Our DFT code projects the states on free atoms' orbitals, made orthogonal by Löwdin's method, and our own script averages over energy, so counts and shares are approximate.", "A shell's centre is the mean energy of the middle 80% of its filled states, over all its element's atoms, and its marks are the means around their 10% and 90% points. Its count includes its share of the bonds, so a formally empty shell has one too.", "Energies are from the Fermi level, and states are counted down to −12 eV, or −17 for Al 3p, Sb 5s and Sb 5p. A shell may have gaps between its marks, so its centre is a mean and needn't be a level. Weight in a distant band can pull a mark far out, and the centre too.", "Densities of states are of both spins, and are converged to about 5%, except beside narrow peaks and in dips. Those at the Fermi level are averaged over about 0.1 eV, so beside a steep edge they take in its tail.", "The rest of the states lies in shells that aren't named, such as most elements' outer s, or in no orbital, as between the atoms. Most metals' empty p shells aren't projected on, so their neighbours' counts and shares take in part of that weight.", "These states are calculated without spin–orbit coupling, which would split Sb 5p."], "structure": {"cell": {"a": 14.101, "b": 4.077, "c": 6.2, "beta": 108.82}, "sites": [["Pd", "4i", 0.1006, 0, 0.4699], ["Pd", "4i", 0.1753, 0, 0.9394], ["Pd", "4i", 0.323, 0, 0.7406], ["Pd", "4i", 0.4658, 0, 0.2545], ["Al", "4i", 0.299, 0, 0.3272], ["Sb", "2a", 0, 0, 0]], "relaxed_in": "r²SCAN", "starting_structure": "a calculated one from the Alexandria database"}, "values": {"filled_shells": {"Pd 4d": {"electrons_per_atom": 9.4, "centre_eV": -3.02, "lower_mark_eV": -5.0, "upper_mark_eV": -1.2}, "Al 3p": {"electrons_per_atom": 2.0, "centre_eV": -3.9, "lower_mark_eV": -6.1, "upper_mark_eV": -0.8}, "Sb 5s": {"electrons_per_atom": 1.5, "centre_eV": -10.28, "lower_mark_eV": -11.3, "upper_mark_eV": -3.0}, "Sb 5p": {"electrons_per_atom": 3.2, "centre_eV": -4.48, "lower_mark_eV": -6.1, "upper_mark_eV": -0.9}}, "states_at_the_fermi_level_per_eV_per_atom": 0.37, "mean_states_per_eV_per_atom_in_ranges_from_the_fermi_level": {"−1.5 to 0 eV": 0.78, "−0.3 to 0 eV": 0.39, "0 to 0.3 eV": 0.38, "0 to 1.5 eV": 0.31}, "shares_at_the_fermi_level_percent": {"Pd 4d": 52, "Al 3p": 17, "Sb 5p": 10, "Sb 5s": 2, "the rest": 19}, "states_at_the_fermi_level_per_eV_per_atom_of_its_element": {"Pd 4d": 0.27, "Al 3p": 0.34, "Sb 5s": 0.079, "Sb 5p": 0.43}}, "ground_state": {"method": "r²SCAN", "program": "our DFT code", "energy_above_hull_meV_per_atom": 27, "magnetic_order": "none"}, "notes_on_the_results": {"notes": ["Within 1.5 eV of the Fermi level the density of states, per eV and atom and averaged over about 0.1 eV, is highest (1.56) at −1.40 eV. Within 1.5 eV of the Fermi level it is lowest (0.24) at the upper end of that range."]}, "run_times": {"this_property": ["Our DFT code, r²SCAN single point with density of states (11 atoms, 486 k-points, 3,179-point k-mesh for the density of states): 77 s on 16 vCPUs (AMD EPYC)."]}}